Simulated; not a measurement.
{"molecule": "Cr(OH)2", "what": "The cross section and rate for the ionisation of dihydroxochromium by electrons, with its polarisability, in the gas", "formula": "H2CrO2", "ligands": {"OH": "hydroxo"}, "about": "Each species is calculated as one molecule in vacuum, in its lowest form found. Molecules are chosen to fill series, and some have never been made.", "series": ["The ions of M(OH)2, in the gas", "The ions of CrX2, in the gas", "The ions of CrOₙ(OH)2, in the gas", "The ions of CrCp₂₋ₙ(OH)ₙ, in the gas"], "method": {"structure": "The lowest form found of the neutral, a quintet, from starts that the learned potential OrbMol-v2 proposed. It was relaxed in ωB97X-D3(BJ), in PySCF.", "cross_section": "The binary-encounter-Bethe (BEB) model of Kim and Rudd (Phys. Rev. A 50, 3954), a formula with no fitted constant, on the binding and kinetic energies of Hartree–Fock orbitals from PySCF 2.15.1. Those are in def2-TZVP. The level with the largest share (91%) of the orbital that ωB97X-D3(BJ)'s ion lacks is moved to ωB97M-V's vertical ionisation energy, as is any that lies above that, and the others keep Hartree–Fock's energies, which are often too deep. The rates depend strongly on those levels, so they're rougher than the peak. It's the total over all the ions that a collision gives, but leaves out excitation followed by autoionisation. Orbitals of like energies are listed together. Atoms beyond Ne have that basis uncontracted, and SBKJC core potentials, after Huo and Kim (Chem. Phys. Lett. 319, 576). Ionisation from those cores is left out.", "on_G₀W₀'s_levels": "The same sum, on ωB97X-D3(BJ)'s orbitals in that basis, with their binding energies from PySCF's G₀W₀ (density-fitted, by analytic continuation), and with no level moved. Each estimates a band of the photoelectron spectrum, without spin–orbit coupling, though beyond about 20 eV a real band often breaks up into satellites. Levels that DFT puts deeper than 40 eV only keep DFT's energies, and are marked so. A level's make-up is Löwdin's, in the free atoms' orbitals. Each spin has levels of its own, which only roughly stand for the ion's multiplets.", "dipole_and_polarisability": "ωB97M-V without its VV10 term, in PySCF, with all electrons in x2c-TZVPPall and diffuse functions. The polarisability is the electronic part alone, from the dipole in small static fields."}, "checks_against_measurements": ["On 1 measured peak cross section of a transition metal's compound, BEB on Hartree–Fock's levels is off by 0.30 Å² (2.0%), but that is too few to judge. BEB on G₀W₀'s levels is off by 9.7%.", "The rates, and the cross sections away from the peak, aren't checked.", "On 23 measured first photoelectron bands of transition metals' compounds (mostly closed shells), G₀W₀ is off by a mean of 0.25 eV (2.6%) and at most 0.7 eV, which passes the limit of 5% that was set beforehand. Their deeper levels aren't checked.", "On 16 measured polarisabilities (of hydrides, halides, three metallocenes and OsO4), ωB97M-V is off by a mean of 0.31 Å³ (3.6%), which passes the limit of 6% that was set beforehand, as do its trends. It had no case like this one, so this counts as unchecked."], "vertical_ionisation_energy_eV": {"ωB97M-V": 8.56, "PBE0-D3(BJ)": 8.52, "r²SCAN-D4": 8.31, "B2GP-PLYP-D3(BJ)": 8.53, "CCSD(T)": 8.59}, "Hartree–Fock_orbitals_[binding_eV,kinetic_eV,electrons]": [[10.6, 87.6, 1, "moved to the ionisation energy"], [12.2, 62.7, 2], [12.4, 114.8, 1], [12.7, 58.9, 3], [13.0, 60.0, 1], [13.3, 58.9, 1], [14.5, 137.6, 2], [15.7, 114.4, 1], [16.7, 56.1, 2], [17.5, 53.2, 1], [18.4, 69.2, 1], [34.2, 74.0, 4], [54.5, 82.9, 1], [56.4, 82.3, 2], [65.6, 84.4, 2], [67.0, 83.9, 1], [91.7, 45.4, 1], [100.3, 45.9, 1], [557.9, 794.4, 4]], "BEB_cross_section_Å²": {"10 eV": 0.0665, "12 eV": 0.161, "15 eV": 0.759, "20 eV": 2.12, "30 eV": 4.19, "50 eV": 6.14, "70 eV": 6.84, "100 eV": 7.05, "200 eV": 6.19, "500 eV": 3.97, "1000 eV": 2.5}, "its_peak": {"eV": 96, "Å²": 7.05}, "BEB_rate_coefficient_for_Maxwellian_electrons_m³_per_s": {"kT = 2 eV": {"value": 1.3e-16, "with_the_methods'_highest_and_lowest_ionisation_energies": [1.3e-16, 1.5e-16]}, "kT = 3 eV": {"value": 1.1e-15, "with_the_methods'_highest_and_lowest_ionisation_energies": [1.1e-15, 1.2e-15]}, "kT = 5 eV": {"value": 7.6e-15, "with_the_methods'_highest_and_lowest_ionisation_energies": [7.6e-15, 7.8e-15]}, "kT = 10 eV": {"value": 4.2e-14, "with_the_methods'_highest_and_lowest_ionisation_energies": [4.2e-14, 4.3e-14]}}, "on_G₀W₀'s_levels": {"G₀W₀_levels_[binding_eV,kinetic_eV,electrons,make-up]": [[8.6, 95.5, 1, "47% Cr 3d, 26% O 2p"], [9.3, 134.4, 1, "70% Cr 3d"], [10.1, 120.3, 1, "63% Cr 3d, 33% O 2p"], [10.2, 133.3, 1, "80% Cr 3d"], [11.4, 59.1, 2, "96% O 2p"], [11.5, 71.0, 1, "82% O 2p"], [11.5, 81.5, 1, "65% O 2p, 33% Cr 3d"], [11.9, 63.9, 3, "84% O 2p"], [12.8, 83.6, 1, "57% O 2p, 40% Cr 3d"], [15.7, 58.6, 2, "75% O 2p"], [16.5, 55.9, 1, "71% O 2p"], [16.8, 61.8, 1, "65% O 2p"], [29.9, 74.9, 4, "76% O 2s"], [49.7, 82.6, 1, "100% Cr 3p", "DFT's"], [51.0, 82.2, 2, "99% Cr 3p", "DFT's"], [55.2, 83.7, 3, "99% Cr 3p", "DFT's"], [80.8, 45.2, 1, "99% Cr 3s", "DFT's"], [85.1, 45.7, 1, "99% Cr 3s", "DFT's"], [522.1, 793.9, 4, "100% O 1s", "DFT's"]], "BEB_cross_section_Å²": {"10 eV": 0.0767, "12 eV": 0.382, "15 eV": 1.39, "20 eV": 3.06, "30 eV": 5.35, "50 eV": 7.49, "70 eV": 8.24, "100 eV": 8.41, "200 eV": 7.3, "500 eV": 4.65, "1000 eV": 2.92}, "its_peak": {"eV": 93, "Å²": 8.42}, "BEB_rate_coefficient_for_Maxwellian_electrons_m³_per_s": {"kT = 2 eV": 2.4e-16, "kT = 3 eV": 1.8e-15, "kT = 5 eV": 1.1e-14, "kT = 10 eV": 5.6e-14}, "agreement": "Its first level, at 8.60 eV, is within 1% of ωB97M-V's vertical ionisation energy. Its peak is 19% above that on Hartree–Fock's levels, and its rate at kT = 3 eV is 64% above theirs."}, "in_ωB97M-V": {"dipole_moment_D": 0.6, "mean_polarisability_Å³": 6.41}, "atoms_in_ωB97X-D3(BJ)_Å": "Cr 0.000 0.000 0.000; O 1.279 1.253 -0.266; H 2.184 1.281 0.046; O -0.604 -1.666 -0.370; H -0.978 -2.017 -1.179", "run_times": ["ωB97X-D3(BJ) relaxations of a neutral species, with its vibrations, and its single points in four functionals and with spin–orbit coupling, and its ions at that structure, its Hartree–Fock orbitals and its dipole in small fields, in PySCF (5 atoms): 767 s on 4 vCPUs (AMD EPYC).", "ωB97X-D3(BJ) single points of a neutral and its cation, with the neutral's Hartree–Fock orbitals and G0W0 levels, in PySCF (5 atoms): 36 s on 4 vCPUs (AMD EPYC)."]}